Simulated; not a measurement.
{"formula": "As2Se3", "space_group": "C2/m", "property": "spin–orbit splittings at the band edges", "method": {"name": "r²SCAN with spin–orbit coupling", "program": "dft", "known_error": "In our tests on 11 semiconductors with no atom heavier than tellurium, r²SCAN's split-off energies were typically 5% under the measured ones (in Carrier and Wei, arXiv:cond-mat/0403409), while its gaps are usually too narrow, and its spin splittings have had only one test against measurement (Sakano et al., arXiv:1205.3005)."}, "notes": ["The bands, and so the gap, were made self-consistent with spin–orbit coupling, with no atom moved.", "The crystal has an inversion, which with time reversal keeps every level twofold, so no band's spins are split.", "Coordinates of k are in the reciprocal axes of the conventional cell.", "The remaining notes are on the crystal's structure and ground state.", "The measured crystal that matches it was made under high pressure, and may be only metastable at normal pressure.", "A real form can lie above another if it is made at high pressure or temperature. DFT can also misrank two forms, as r²SCAN puts rutile above anatase, and hcp Co above bcc."], "caution": "The crystal's structure or ground state is in some doubt; see the notes after the results.", "structure": {"cell": {"a": 13.679, "b": 3.734, "c": 9.502, "beta": 94.74}, "sites": [["As", "4i", 0.1154, 0, 0.4328], ["As", "4i", 0.2955, 0, 0.8623], ["Se", "4i", 0.1309, 0, 0.9661], ["Se", "4i", 0.2728, 0, 0.3346], ["Se", "4i", 0.4665, 0, 0.7111]], "relaxed_in": "r²SCAN+rVV10", "starting_structure": "a measured one from the Crystallography Open Database"}, "values": {"r²SCAN_gap_without_the_coupling_eV": 0.77, "r²SCAN_gap_with_the_coupling_eV": 0.75, "valence_top_at": "near k = (1, 0.18, 0)", "conduction_bottom_at": "near k = (0.36, 0, −0.45)", "valence_spin_splitting_meV": 0, "valence_spin_splitting_coefficient_α_eV_Å": 0, "conduction_spin_splitting_meV": 0, "conduction_spin_splitting_coefficient_α_eV_Å": 0}, "measured": ["Measured on As2Se3 (amorphous): optical gap 1.75 eV (approximate).", "Measured on As2Se3 (amorphous): optical gap 1.76 eV (298 K, Tauc gap)."], "ground_state": {"method": "r²SCAN+rVV10", "program": "dft", "energy_above_hull_meV_per_atom": 14, "magnetic_order": "none"}, "notes_on_the_results": {"notes": ["Without the coupling, neither edge is a threefold level that lies clear of the other bands, so no split-off energy is given.", "The remaining notes are on the crystal's structure and ground state.", "The crystal lies 14 meV per atom above another structure of this formula, a measured one (COD 9011471) in space group P2_1/c, whose strongest bonds, judged by their lengths, form layers.", "At its size, the gap in r²SCAN+rVV10 is typically 20 to 40% too narrow, by our tests, and can be under half the real one."]}, "run_times": {"this_property": ["r²SCAN single point, 2 runs (10 atoms): 20 s (160 k-points) and 29 s (40 k-points) on 4 vCPUs.", "r²SCAN single point with band energies, 2 runs (10 atoms, 108 k-points): 8 s (bands at 157 k-points) and 9 s (bands at 67 k-points) on 16 vCPUs (AMD EPYC).", "r²SCAN single point with band energies, 4 runs (10 atoms, 108 k-points): from 18 s to 63 s (both of those: bands at 10 k-points) on 4 vCPUs, summing to 2.2 min.", "r²SCAN+SOC single point with band energies (10 atoms, 81 k-points, with a search for the band edges): 5.0 min on 16 vCPUs (AMD EPYC).", "Together these used 96 vCPU-minutes."]}}